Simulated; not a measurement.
{"formula": "Na3PuTi2Te6", "space_group": "C2/m", "property": "band gap", "method": {"name": "HSE06, without phonons or spin–orbit coupling", "program": "dft", "known_error": "We have no test on such magnets, and in our tests on four magnetic dioxides of actinides HSE06 missed the measured gap by 0.3 eV on average."}, "notes": ["The least direct gap is taken within one spin.", "HSE06 can hold up moments and open a false gap in a compound that is really a metal, as many with one d electron or a mixed valence are.", "HSE06 with spin–orbit coupling isn't set up here for magnets.", "Spin–orbit coupling, which is left out, splits a partly filled f shell, and may change this gap markedly.", "Coordinates of k are in the reciprocal axes of the conventional cell.", "The remaining notes are on the crystal's structure and ground state.", "A partly filled 5f shell has several states in r²SCAN, and a calculation can end in one that is up to 0.1 eV per atom above the lowest, with another gap and another ranking of the magnetic orders. In our tests, r²SCAN's volumes for metals with moments on plutonium ran from 6% too small to 10% too large.", "The ground state's moments on plutonium are the spins alone, without the orbital moments that spin–orbit coupling brings. The real moments on plutonium, and their order, may be quite different, and in many such metals they vanish.", "DFT can miss strong correlation in the 5f bands of plutonium, so the real states at the Fermi level may be quite different.", "r²SCAN+rVV10 can give a metal moments that are too large, or that the real one lacks, and can choose the wrong order."], "caution": "Some of these results are doubtful; see the notes after them.", "structure": {"cell": {"a": 7.344, "b": 12.612, "c": 7.786, "beta": 107.99}, "sites": [["Na", "2a", 0, 0, 0], ["Na", "4g", 0, 0.3451, 0], ["Pu", "2d", 0, 0.5, 0.5], ["Ti", "4h", 0, 0.1714, 0.5], ["Te", "4i", 0.2125, 0, 0.7175], ["Te", "8j", 0.2406, 0.1776, 0.2746]], "relaxed_in": "r²SCAN+rVV10", "starting_structure": "a calculated one from the Alexandria database"}, "values": {"band_gap_eV": 0.9, "gap_type": "indirect", "valence_top_at": "Γ", "conduction_bottom_at": "zone-boundary point k = (0.5, 0.5, −0.5)", "least_direct_gap_eV": 1.47, "least_direct_gap_at": "Γ", "band_gap_with_spin_orbit_eV": null}, "ground_state": {"method": "r²SCAN+rVV10", "program": "dft", "energy_above_hull_meV_per_atom": 18, "band_gap_eV": 0.0, "band_gap_with_spin_orbit_eV": 0.0, "magnetic_order": "ferromagnetic", "kind_of_order_is_decided_in_this_method": false}, "notes_on_the_results": {"notes": ["Both edges belong to the majority spin.", "HSE06's state is the lower of two that were found with the d or f orbitals filled differently, by 1 meV per atom.", "The structure was relaxed as a metal's, since r²SCAN+rVV10 leaves it no gap.", "The remaining notes are on the crystal's structure and ground state.", "The magnetic order is undecided, since the lowest states are too close to rank with confidence.", "The ground state's bands, in r²SCAN+rVV10, touch or overlap only slightly, and that functional can close a real gap.", "Spin–orbit coupling takes the ground state's density of states at the Fermi level from 0.05 to 0.35 per eV per atom."]}, "run_times": {"this_property": ["HSE06 single point with band energies (12 atoms, 45 k-points, bands at 8 k-points, spin-polarised): 48 min on 16 vCPUs (AMD EPYC).", "HSE06 single point with band energies (12 atoms, 45 k-points, bands at 8 k-points, spin-polarised): 29 min on 32 vCPUs (Intel Xeon).", "PBEsol+U single point, 6 runs (12 atoms, 8 k-points, spin-polarised): 19 s to 2.8 min each on 4 vCPUs (Intel Xeon), summing to 4.8 min.", "PBEsol+U search for the lowest filling of the orbitals (12 atoms, 8 k-points, spin-polarised, light settings): 11 min on 4 vCPUs (Intel Xeon).", "Together these used 30 vCPU-hours."]}}